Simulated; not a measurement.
{"formula": "La6Ru2RhPt", "space_group": "R3", "property": "optical response and colour of a metal", "method": {"name": "r²SCAN", "program": "dft", "known_error": "In our tests on 21 metals, its reflectance near 633 nm missed the measured one by 4 percentage points in the median, but by 19 to 28 in copper, TiN and AuAl₂, and in an earlier test by 38 in VN."}, "notes": ["The spectrum is that of independent particles, without local fields or spin–orbit coupling. The free electrons' damping isn't calculated, but taken as 0.1 eV. The transitions between bands are smeared by 0.1 eV, and their lifetimes, which would smooth peaks and dips, are left out.", "A reflectance is a flat surface's at normal incidence, and the colour is that of its mirror reflection in daylight. They and ε are means over polarisations. The film is free-standing and has that mean ε, and the sunlight is AM1.5G. The sphere is far smaller than the wavelength, and a value for a range is a mean over photon energy.", "r²SCAN misplaces the f levels of La, so the transitions from or to them are unreliable.", "The lowest plasmon is taken as the first energy at which ε₁ rises through zero with an ε₂ under 2, or under 5 if that zero is sharp. The strongest peak of energy loss can lie far higher. Over 8 eV ε₁ often grazes zero, so the plasmon can be many eV wide, and another zero could have counted. Its energy hasn't been tested against measurement."], "structure": {"cell": {"a": 7.206, "c": 19.683}, "sites": [["La", "9b", 0.0005, 0.3266, 0], ["La", "9b", 0.0121, 0.6763, 0.1685], ["Ru", "3a", 0, 0, 0.0877], ["Ru", "3a", 0, 0, 0.5892], ["Rh", "3a", 0, 0, 0.2485], ["Pt", "3a", 0, 0, 0.7502]], "relaxed_in": "r²SCAN", "starting_structure": "a calculated one from the Alexandria database"}, "values": {"unscreened_plasma_energy_of_free_electrons_eV": 2.51, "least_unscreened_plasma_energy_over_polarisations_eV": 2.39, "polarisation_of_plasmon_and_onset": "along c", "lowest_plasmon_eV": 10.28, "interband_onset_eV": null, "reflectance_percent": {"450 nm": 51, "550 nm": 52, "633 nm": 50, "650 nm": 51}, "permittivity_at_633_nm": {"ε1": 3.3, "ε2": 20}, "interband_ε2": {"0.5 eV": 44, "0.75 eV": 33, "1 eV": 29, "1.25 eV": 29, "1.5 eV": 26, "2 eV": 19, "3 eV": 16, "5 eV": 7.1}, "colour_CIELAB": {"L*": 77, "a*": -2, "b*": 0, "C*": 2}, "sunlight_absorbed_by_an_opaque_piece_percent": 45, "daylight_through_a_10_nm_film_percent": 22, "width_of_hyperbolic_range_eV": 0.0, "absorption_of_a_small_sphere_in_water_um2_per_um3": {"400 to 700 nm": 14, "700 to 1350 nm": 5.0}, "mean_interband_ε2_from_800_to_2500_nm": 31}, "ground_state": {"method": "r²SCAN", "program": "dft", "energy_above_hull_meV_per_atom": 60, "magnetic_order": "none"}, "notes_on_the_results": {"notes": ["The free electrons' plasma energy is 2.51 eV (2.4 across c and 2.7 along c). The plasmon is given for light polarised along c, where the crystal conducts best. That polarisation's ε₁ first rises through zero at 0.67 eV, but with an ε₂ of 26 that is too damped to count as a plasmon. The lowest zero that is sharp, or has little loss, is the plasmon at 10.28 eV.", "For light polarised along c, the ε₂ of the transitions between bands is already over 1 at 0.3 eV, the lowest energy that is looked at, so no onset is given. A clear window, in which it stays under 1 just above the plasmon, is looked for only where the plasmon lies under 5 eV.", "At 633 nm, by axis, ε is 4.3 + 16i across c and 1.2 + 26i along c. Depending on the polarisation, it reflects 47% across c and 57% along c, a contrast of 10 points.", "The absorption of a small sphere of it in water has no strong, clear peak between 0.5 and 5 eV, but rises to 75 μm² per μm³ by 5 eV. The sphere's plasmon needs ε₁ near −3.5 and a small ε₂.", "From 2.13 eV to 3.09 eV, ε₁ is negative for one polarisation and positive for another, and that is the widest of several such stretches. But to count as hyperbolic it has to be larger in size than ε₂ in both, and no such range is 0.05 eV wide. Within that stretch it comes nearest at 2.36 eV, where ε is 4.2 + 18i across c and −5.1 + 22i along c."]}, "run_times": {"this_property": ["r²SCAN single point with independent-particle optics (10 atoms, 6×6×6 k-mesh, 240 bands, k·p interpolation between the k-points): 4.6 min on 4 vCPUs (AMD EPYC)."]}}